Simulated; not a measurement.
{"formula": "SrVCoAs2", "space_group": "I-4m2", "property": "plasma frequency and Fermi velocity", "method": {"name": "r²SCAN", "program": "The DFT code and BoltzTraP2 26.3.1", "known_error": "In our tests on 28 metals, its plasma frequencies missed the measured ones by 13% in the median and were mostly too high, most of all in the magnets Fe and FeSn, at 1.7 and 2.6 times the measured."}, "notes": ["BoltzTraP2 interpolated the bands from 210 irreducible k-points. The sums over the Fermi surface are at 300 K, without spin–orbit coupling. The plasma frequency is Drude's, unscreened. All electrons are taken to have one mean free path λ, which isn't calculated. Correlations that make electrons heavier are left out.", "These are the figures of the magnetic order that is given, and can change much with that order.", "The remaining notes are on the crystal's structure and ground state.", "r²SCAN puts the magnetic metals Cr, Fe and Co too low in energy beside many of their compounds, so one that has been made can seem unstable, most of all where that element is among its competing phases.", "r²SCAN can give a metal moments that are too large, or that the real one lacks, and can choose the wrong order."], "values": {"plasma_frequency_eV": 2.14, "rms_fermi_velocity_1e5_m_per_s": 2.8, "resistivity_times_mean_free_path_1e-16_ohm_m2": 31.7, "lowest_plasma_frequency_eV": 1.0, "highest_plasma_frequency_eV": 2.52, "resistivity_times_mean_free_path_along_best_axis_1e-16_ohm_m2": 22.5, "resistivity_times_mean_free_path_along_worst_axis_1e-16_ohm_m2": 181, "spin_polarisation_of_current_percent": 100}, "structure": {"cell": {"a": 3.912, "c": 13.088}, "sites": [["Sr", "2a", 0, 0, 0], ["V", "2c", 0, 0.5, 0.25], ["Co", "2d", 0, 0.5, 0.75], ["As", "4e", 0, 0, 0.3619]], "relaxed_in": "r²SCAN", "starting_structure": "a calculated one from the Alexandria database"}, "ground_state": {"method": "r²SCAN", "program": "dft", "energy_above_hull_meV_per_atom": 39, "magnetic_order": "ferrimagnetic"}, "notes_on_the_results": {"notes": ["The plasma frequency is 2.52 eV in the ab plane and 1.00 along c, with a root mean square of 2.14.", "The resistivity times λ is 22.5 × 10⁻¹⁶ Ω m² in the ab plane and 181 along c, with a harmonic mean of 31.7.", "The mean plasma frequency is 2.14 eV for the spin of the positive moments and 0.01 eV for the spin of the negative moments, which add in squares. In these sums the two spins have 0.45 and 0.00 states per eV and atom. With one relaxation time, the current's spin polarisation is 100%, in favour of the spin of the positive moments."]}, "run_times": {"this_property": ["r²SCAN single point with band energies (5 atoms, 1,152 k-points, bands at 87 k-points, spin-polarised): 59 s on 4 vCPUs (Intel Xeon).", "r²SCAN single point with band energies, 2 runs (5 atoms, 1,152 k-points, spin-polarised): 26 s (bands at 320 k-points) and 28 s (bands at 210 k-points) on 16 vCPUs (Intel Xeon).", "BoltzTraP2, band interpolation and Boltzmann transport, 2 runs (5 atoms, 7 bands): 3 s (87 irreducible k-points) and 3 s (210 irreducible k-points) on 4 vCPUs (AMD EPYC).", "Together these used 19 vCPU-minutes."]}}